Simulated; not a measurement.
{"formula": "MnFe2O4", "space_group": "Fd-3m", "property": "the gap and the moments in a hybrid functional", "method": {"name": "a hybrid functional, starting from the crystal as relaxed in r²SCAN+U (U = 1.7 eV on Mn and 2.5 eV on Fe)", "program": "dft", "settings": {"hybrid": "PBE0"}, "run_in": "PBE0", "as_run": ["The DFT code calculated the crystal as relaxed in r²SCAN+U, with no atom moved and in its magnetic order, in PBE0, which has 25% exact exchange at every range, with the rest of exchange and correlation from PBE."], "in_general": "Bands and any moments are made self-consistent in the hybrid from the ground state's magnetic order, with atoms held and without spin–orbit coupling. The less a crystal screens, the more exact exchange it needs. In our tests against 125 nonmagnetic solids' measured gaps, HSE06 was mostly nearer where PBE0 gave under 5 eV, which averaged 0.5 too wide. PBE0 was nearer above. Beyond 6.5 eV both fell short. The DFT code gives the levels and the moments, and our own scripts find the band edges among them.", "caveats": ["It is calculated as a normal spinel, with all the Mn on the tetrahedral sites. Real samples are partly inverted."]}, "notes": ["The DFT code calculated the crystal as relaxed in r²SCAN+U, with no atom moved and in its magnetic order, in PBE0, which has 25% exact exchange at every range, with the rest of exchange and correlation from PBE."], "values": {"band_gap_by_PBE0_in_eV": 2.36}, "structure": {"origin_choice": 2, "cell": {"a": 8.532}, "sites": [["Mn", "8a", 0.125, 0.125, 0.125], ["Fe", "16d", 0.5, 0.5, 0.5], ["O", "32e", 0.2613, 0.2613, 0.2613]], "relaxed_in": "r²SCAN+U (U = 1.7 eV on Mn and 2.5 eV on Fe)", "starting_structure": "a measured one from the Crystallography Open Database"}, "notes_on_the_results": {"notes": ["Band gap (PBE0): 2.36 eV, direct, at Γ. Both edges belong to the minority spin. r²SCAN+U's own gap is 1.03 eV, and direct.", "Moments in PBE0: Mn 3.97 (3.93 before), Fe 4.04 (3.99 before), O 0.26 (0.26 before) μB, with a net moment of 5.00 μB per formula unit."]}, "run_times": {"this_calculation": ["PBE0 single point (14 atoms, 4×4×4 k-mesh, spin-polarised): 66 s on 16 vCPUs (Intel Xeon)."]}}